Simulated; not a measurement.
{"formula": "BaCo6S8", "space_group": "R-3", "property": "orbital make-up of the electronic states", "method": {"name": "r²SCAN, with Löwdin's projections of the states", "program": "our DFT code", "known_error": "In our tests on 61 crystals, our DFT code and VASP agreed within 0.05 eV on a centre and 1 point on a share nine times in ten, but another choice of orbitals often changes a share by 10 to 60% of itself, and typically moves a centre by 0.1 eV, or by 0.3 for an early metal's d and 0.7 for a metal's p."}, "notes": ["Our DFT code projects the states on free atoms' orbitals, made orthogonal by Löwdin's method, and our own script averages over energy, so counts and shares are approximate.", "A shell's centre is the mean energy of the middle 80% of its filled states, over all its element's atoms, and its marks are the means around their 10% and 90% points. Its count includes its share of the bonds, so a formally empty shell has one too.", "Energies are from the Fermi level, and states are counted down to −12 eV, or −17 for Ba 5p and S 3p. A shell may have gaps between its marks, so its centre is a mean and needn't be a level. Weight in a distant band can pull a mark far out, and the centre too.", "Densities of states are of both spins, and are converged to about 5%, except beside narrow peaks and in dips. Those at the Fermi level are averaged over about 0.1 eV, so beside a steep edge they take in its tail.", "The rest of the states lies in shells that aren't named, such as most elements' outer s, or in no orbital, as between the atoms. Most metals' empty p shells aren't projected on, so their neighbours' counts and shares take in part of that weight.", "The empty d shell of Ba is projected on for the shares, and not for the counts.", "The d shell of Ba is wide enough to take in part of the neighbours' states, so its weight at the Fermi level can be too high.", "These states are calculated without spin–orbit coupling, which would split Ba 5p.", "The remaining notes are on the crystal's structure and ground state.", "Without a U, r²SCAN can turn an insulating sulfide or selenide with moments into a metal, as r²SCAN did GaV₄S₈ in our tests, though most such metals had no gap in HSE06 either.", "r²SCAN can give a metal moments that are too large, or that the real one lacks, and can choose the wrong order."], "caution": "The crystal's structure or ground state is in some doubt; see the notes after the results.", "structure": {"cell": {"a": 8.903, "c": 11.092}, "sites": [["Ba", "3a", 0, 0, 0], ["Co", "18f", 0.0132, 0.1984, 0.39], ["S", "6c", 0, 0, 0.2696], ["S", "18f", 0.0246, 0.298, 0.5805]], "relaxed_in": "r²SCAN", "starting_structure": "a calculated one from the Alexandria database"}, "values": {"filled_shells": {"Ba 5p": {"electrons_per_atom": 6.0, "centre_eV": -12.99, "lower_mark_eV": -14.2, "upper_mark_eV": -12.0}, "Co 3d": {"electrons_per_atom": 7.7, "centre_eV": -2.0, "lower_mark_eV": -4.7, "upper_mark_eV": -0.6}, "S 3p": {"electrons_per_atom": 4.7, "centre_eV": -4.3, "lower_mark_eV": -6.4, "upper_mark_eV": -1.3}}, "states_at_the_fermi_level_per_eV_per_atom": 0.5, "mean_states_per_eV_per_atom_in_ranges_from_the_fermi_level": {"−1.5 to 0 eV": 1.13, "−0.3 to 0 eV": 0.57, "0 to 0.3 eV": 0.41, "0 to 1.5 eV": 0.5}, "shares_at_the_fermi_level_percent": {"Co 3d": 70, "S 3p": 25, "Ba 5d": 1, "the rest": 4}, "states_at_the_fermi_level_per_eV_per_atom_of_its_element": {"Ba 5d": 0.068, "Co 3d": 0.87, "S 3p": 0.23}}, "ground_state": {"method": "r²SCAN", "program": "our DFT code", "energy_above_hull_meV_per_atom": 132, "magnetic_order": "antiferromagnetic"}, "notes_on_the_results": {"notes": ["Within 1.5 eV of the Fermi level the density of states, per eV and atom and averaged over about 0.1 eV, is highest (1.61) at −1.30 eV. It stays above half of that from −2.38 to −0.38 eV, which reaches beyond those 1.5 eV. Within 1.5 eV of the Fermi level it is lowest (0.18) at +0.40 eV.", "The remaining notes are on the crystal's structure and ground state.", "A non-collinear magnetic order, of which none was calculated, is likely to be lower.", "In its magnetic order, a distortion strains the crystal by up to 0.4% and shifts atoms by up to 0.01 Å, which is averaged out in the structure that is given."]}, "run_times": {"this_property": ["Our DFT code, r²SCAN single point with density of states, 2 runs (30 atoms, 150 k-points, 891-point k-mesh for the density of states, spin-polarised): 16 min each on 16 vCPUs (Intel Xeon).", "Of these, the runs added for the analysis of the shells (methods run: r²SCAN) used 4.3 vCPU-hours.", "Of these, the runs added for the analysis of the Fermi level (methods run: r²SCAN) used 4.1 vCPU-hours.", "A calculation may also rest on runs that weren't added for it."]}}